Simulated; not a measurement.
{"property": "formation energy and charge levels of a defect in a 2D semiconductor or insulator", "host": "monolayer WSe₂ (2H) under 4% biaxial tension", "formula": "WSe2", "defect": "an interstitial of W inside the layer", "symbol": "W_i", "series": ["Interstitials in monolayer WSe₂ under 4% biaxial tension, with what is put in changing", "W_i in monolayer WSe₂, with the biaxial strain changing"], "method": "Plane-wave PAW DFT in our DFT code, on a free-standing monolayer that repeats only in its plane, with no symmetry and no vibrations. r²SCAN+rVV10 made 104 rough relaxations in a cell of 48 sites at one k-point, from different sites, remade bonds, random moves and net spins, and from the lowest neutral shapes among 120 relaxations in the learned potential PET-MAD and in another. r²SCAN+rVV10 relaxed the lowest few at each charge in the main cell of 108 sites at Γ, and HSE06, which has no dispersion here, relaxed the lowest few of those, and each charge's shape at the next. r²SCAN+rVV10 also tried HSE06's lowest. rev-vdW-DF2 relaxed only r²SCAN+rVV10's lowest, or failing that HSE06's. Each of these three functionals has its own lattice, which is strained and held. Forces were brought under 0.025 eV/Å. The charges from −2 to +2 were tried. The screened hybrid is a single point on HSE06's structure. It is r²SCAN with a share of exact exchange that follows the sheet's calculated screening, from 6% at short range to 100% at long range. Spin–orbit coupling is only in the values that name it, which are single points with any moment along the normal. Each listed charge's lowest state in the main cell was tested by our DFT code's search for lower electronic states. A charged cell is corrected to a lone defect by our own form of the dielectric-slab correction (after Komsa and others, Phys. Rev. X 4, 031044), with r²SCAN+rVV10's static polarisabilities and the far atoms' potentials.", "lab_check_and_known_error": "This kind missed its lab check for levels, sites and ionisation energies, and passed it for the type of doping. The levels were measured by tunnelling in Mo and W dichalcogenides on substrates, while these sheets are free, and are themselves uncertain by 0.1 to 0.35 eV. With spin–orbit shifts added, HSE06's one-electron levels missed 21 measured depths by 0.30 eV on average (14% of the gap, against a mark of 10%), mostly by being shallower, and ordered 87% of clearly different pairs rightly. Its charge transition levels missed 12 by 0.29 eV (15%), the screened hybrid's by 0.27 (14%), and both ordered only 55% rightly. HSE06 had the measured type of doping in 24 of 26 cases, and the site, shape or spin in 10 of 14, some of them measured on thicker crystals, and two hosts' ionisation energies missed by 3% on average. Before doubtful measurements were set aside those were 25 of 29, 10 of 15 and, for three hosts, 6%. No formation energy was checked against a measurement. In r²SCAN+rVV10, and mostly in Mo and W dichalcogenides, a cell about twice as large moved formation energies and levels by 0.02 eV on average (under 1% of the mean energy or gap), though a shallow carrier's can move by 0.2. In that functional VASP repeated 49 formation energies to 0.02 eV on average (0.7% of their mean size), and 99 levels to under 0.01 eV (0.3% of the gap). In 59 cases from across this kind, a search with three times the starts found an HSE06 state that was over 0.1 eV lower (4% of a typical gap) at 10 of 195 charges, by up to 0.85 eV, though at none in a Mo or W dichalcogenide.", "definitions": "A defect counts as named while its guests stay near their sites and no other atom leaves its own by most of a bond. Other defects of the same atoms, such as swaps, weren't searched in full. Charge transition levels are thermodynamic, between the lowest shapes and spins found at each charge, and include the weakly screened energy of charging a sheet in vacuum. Of the band gaps, only the screened hybrid's and G₀W₀'s have that energy too, so a level just beyond another method's edge (a negative depth) can be inside a free sheet's gap. The screened hybrid's depths can be a few tenths of an eV too large, as its gap is mostly wider than G₀W₀'s and lacks spin–orbit coupling. A substrate or a dielectric would narrow the gap, and make donors and acceptors shallower. A carrier spreads over the cell if its mean weight on the outer half of the atoms is over 60% of that on all. A charge that is only such a carrier isn't counted, and a method that doesn't hold a charge has no value for its levels. A defect that is positive at mid-gap acts as a donor, and one that is negative as an acceptor, while a neutral one may still be a deep trap. There two charges are given where a level lies within 0.1 eV, and a neutral defect's spread carrier counts as given up. The screening length is 2π times the in-plane polarisability. One-electron levels are Kohn–Sham eigenvalues above that method's valence band, aligned by the far atoms with no charge correction. They're among the ten bands on either side of the last filled one, less those that spread over the cell. Without spin or spin–orbit coupling each holds two electrons. HSE06's solid reservoirs have r²SCAN+rVV10's cells, which are scaled to its own minimum unless they hold layers, chains or molecules. In a limit that is rich in one of the host's elements, the monolayer sets the other's, and no further compound is considered. A method in which the monolayer is unstable against its elements has no such limits. Heights count from the bent sheet, and nearest atoms are in Å from the defect's middle, with z along the normal. Moments are Hirshfeld's. A small v is a vacancy.", "notes": ["W_i(-1) has opposed moments in HSE06, which favours them, so it may be a broken-symmetry stand-in for the true spin state. Its largest moment is 0.5 μB there, and 0.4 in r²SCAN+rVV10.", "In r²SCAN+rVV10 the level to the charge +2 lies well inside the valence band, and isn't listed.", "In r²SCAN+rVV10 the level to the charge -2 lies well inside the conduction band, and isn't listed."], "host_values": {"lattice_constants_Å": {"HSE06": [3.419], "r²SCAN+rVV10": [3.431], "rev-vdW-DF2": [3.437]}, "bonds_in_HSE06_Å": {"W–Se": [2.55]}, "band_gap_eV": {"HSE06": 1.49, "screened hybrid": 1.95, "r²SCAN+rVV10": 1.12, "rev-vdW-DF2": 1.09, "r²SCAN+rVV10 with spin–orbit coupling": 0.96}, "valence_band_from_the_vacuum_eV": {"HSE06": -5.59, "screened hybrid": -5.85, "r²SCAN+rVV10": -5.4, "rev-vdW-DF2": -5.42, "r²SCAN+rVV10 with spin–orbit coupling": -5.26}, "static_screening_length_in_r²SCAN+rVV10_Å": 47.7, "formation_energy_eV_per_formula_unit": {"HSE06": -1.8, "r²SCAN+rVV10": -1.48, "rev-vdW-DF2": -1.35}}, "formation_energy_when_neutral_eV": {"from bcc W": {"HSE06": 3.07, "r²SCAN+rVV10": 3.27, "rev-vdW-DF2": 3.3}, "W-rich": {"HSE06": 3.07, "r²SCAN+rVV10": 3.27, "rev-vdW-DF2": 3.3}, "Se-rich": {"HSE06": 4.87, "r²SCAN+rVV10": 4.75, "rev-vdW-DF2": 4.65}}, "energy_released_as_the_free_neutral_atom_joins_the_sheet_eV": {"HSE06": 4.59, "r²SCAN+rVV10": 5.08, "rev-vdW-DF2": 5.43}, "charge_with_the_Fermi_level_at_mid_gap": {"HSE06": "0", "screened hybrid": "0", "r²SCAN+rVV10": "0", "rev-vdW-DF2": "0"}, "charges_stable_within_the_gap": {"HSE06": [1, 0], "screened hybrid": [1, 0, -1]}, "charge_transition_levels": [{"transition": "(+1/0)", "from_the_vacuum_eV": {"HSE06": -5.11, "screened hybrid": -5.13, "r²SCAN+rVV10": -5.15, "rev-vdW-DF2": -5.23, "r²SCAN+rVV10 with spin–orbit coupling": -5.12}, "above_the_valence_band_eV": {"HSE06": 0.48, "screened hybrid": 0.72, "r²SCAN+rVV10": 0.26, "rev-vdW-DF2": 0.19, "r²SCAN+rVV10 with spin–orbit coupling": 0.14}, "below_the_conduction_band_eV": {"HSE06": 1.0, "screened hybrid": 1.23, "r²SCAN+rVV10": 0.86, "rev-vdW-DF2": 0.9, "r²SCAN+rVV10 with spin–orbit coupling": 0.83}}, {"transition": "(0/-1)", "caution": "Some of these results are doubtful; see the notes after them.", "from_the_vacuum_eV": {"HSE06": -4.09, "screened hybrid": -4.08, "r²SCAN+rVV10": -4.12, "rev-vdW-DF2": -4.11, "r²SCAN+rVV10 with spin–orbit coupling": -4.11}, "above_the_valence_band_eV": {"HSE06": 1.5, "screened hybrid": 1.77, "r²SCAN+rVV10": 1.29, "rev-vdW-DF2": 1.31, "r²SCAN+rVV10 with spin–orbit coupling": 1.15}, "below_the_conduction_band_eV": {"HSE06": -0.02, "screened hybrid": 0.18, "r²SCAN+rVV10": -0.17, "rev-vdW-DF2": -0.22, "r²SCAN+rVV10 with spin–orbit coupling": -0.19}, "notes_on_the_results": {"caution": ["At the charge -1 the same atoms were 0.7 eV lower as another defect, in r²SCAN+rVV10's rough search, though against the neutral state the counted one then gained most of that in the main cell."]}}], "agreement_of_the_methods": "HSE06, r²SCAN+rVV10 and rev-vdW-DF2 agree on the sign of the formation energy from the elements, and span 0.23 eV, or 7% of the largest. HSE06, screened hybrid, r²SCAN+rVV10 and rev-vdW-DF2 agree on its charge at mid-gap. From the vacuum, the 4 functionals' (+1/0) levels span 0.12 eV, or 8% of HSE06's gap. From the vacuum, the 4 functionals' (0/-1) levels span 0.04 eV, or 3% of HSE06's gap.", "states": [{"charge": 1, "method": "HSE06", "net_spin_μB": 1, "structure": "One W lies in the sheet's middle plane, in a hollow, with 6 Se at 2.54 (×2), 2.60 (×2) and 2.69 (×2) Å and 3 W at 2.59 (×2) and 2.79 Å. One W lies in the sheet's middle plane, in a hollow, with 6 Se at 2.54 (×2), 2.60 (×2) and 2.69 (×2) Å and 3 W at 2.59 (×2) and 2.79 Å. A site of W is empty, and around it Se–Se is 3.23 (×2), 3.32 and 3.83 (×6) Å, against 3.23 and 3.42 Å in the perfect sheet.", "largest_moments_μB": ["W 0.44", "W 0.44"], "Bader_charges_e": ["W +0.96", "W +0.96"], "one_electron_levels_in_the_gap_eV": {"HSE06": ["0.05: up, filled, 72% on W, 28% on Se", "1.24: up, empty, 72% on W, 28% on Se", "0.06: down, filled, 74% on W, 26% on Se", "1.11: down, empty, 72% on W, 28% on Se", "1.34: down, empty, 71% on W, 29% on Se"], "r²SCAN+rVV10 with spin–orbit coupling": ["0.54: empty", "0.80: empty", "0.87 (×2): empty"]}, "charge_correction_eV": 0.7, "nearest_atoms": ["W -1.39 0.27 0.00", "W 1.39 0.27 0.00", "Se 1.91 -1.62 1.62", "Se 1.91 -1.62 -1.61", "Se -1.91 -1.62 1.61", "Se -1.91 -1.62 -1.61", "W -1.67 2.85 0.00", "W 1.67 2.85 0.00", "Se 0.00 1.71 1.66", "Se 0.00 1.71 -1.66", "W 3.76 -0.81 0.00", "W -3.76 -0.81 0.00", "Se 3.30 1.36 1.56", "Se 3.30 1.36 -1.55", "Se -3.30 1.36 1.55", "Se -3.30 1.36 -1.56", "W 1.80 -3.60 0.00", "W -1.80 -3.60 0.00"]}, {"charge": 0, "method": "HSE06", "net_spin_μB": 0, "structure": "One W lies in the sheet's middle plane, in a hollow, with 6 Se at 2.53 (×2), 2.60 (×2) and 2.70 (×2) Å and 3 W at 2.60 (×2) and 2.75 Å. One W lies in the sheet's middle plane, in a hollow, with 6 Se at 2.53 (×2), 2.60 (×2) and 2.70 (×2) Å and 3 W at 2.60 (×2) and 2.75 Å. A site of W is empty, and around it Se–Se is 3.20 (×2), 3.31, 3.69 (×2) and 3.84 (×4) Å, against 3.23 and 3.42 Å in the perfect sheet.", "Bader_charges_e": ["W +0.96", "W +0.96"], "one_electron_levels_in_the_gap_eV": {"HSE06": ["0.09: filled, 74% on W, 26% on Se", "0.46: filled, 72% on W, 28% on Se", "1.42: empty, 71% on W, 29% on Se"], "r²SCAN+rVV10 with spin–orbit coupling": ["0.03 (×2): filled", "0.34 (×2): filled", "0.94 (×2): empty"]}, "nearest_atoms": ["W -1.37 0.28 0.00", "W 1.37 0.28 0.00", "Se 1.84 -1.62 1.60", "Se 1.84 -1.62 -1.60", "Se -1.84 -1.62 1.60", "Se -1.84 -1.62 -1.60", "W -1.69 2.85 0.00", "W 1.69 2.85 0.00", "W 3.73 -0.82 0.00", "W -3.73 -0.82 0.00", "Se 0.00 1.75 1.65", "Se 0.00 1.75 -1.65", "Se 3.30 1.35 1.56", "Se 3.30 1.35 -1.56", "Se -3.30 1.35 1.56", "Se -3.30 1.35 -1.56", "W 1.73 -3.63 0.00", "W -1.73 -3.63 0.00"], "next_states_found": [{"higher_by_eV": {"HSE06": 0.25}, "net_spin_μB": 2, "structure": "One W lies in the sheet's middle plane, in a hollow, with 6 Se at 2.53 (×2), 2.61 (×2) and 2.71 (×2) Å and 3 W at 2.60 (×2) and 2.77 Å. One W lies in the sheet's middle plane, in a hollow, with 6 Se at 2.53 (×2), 2.61 (×2) and 2.71 (×2) Å and 3 W at 2.60 (×2) and 2.77 Å. A site of W is empty, and around it Se–Se is 3.22 (×2), 3.30 and 3.86 (×6) Å, against 3.23 and 3.42 Å in the perfect sheet."}]}, {"charge": -1, "method": "HSE06", "net_spin_μB": 1, "structure": "One W lies in the sheet's middle plane, in a hollow, with 6 Se at 2.53 (×2), 2.60 (×2) and 2.70 (×2) Å and 3 W at 2.60 (×2) and 2.75 Å. One W lies in the sheet's middle plane, in a hollow, with 6 Se at 2.53 (×2), 2.60 (×2) and 2.67 (×2) Å and 3 W at 2.61, 2.63 and 2.75 Å. A site of W is empty, and around it Se–Se is 3.17, 3.20, 3.29, 3.71 (×2), 3.84 (×2) and 3.87 (×2) Å, against 3.23 and 3.42 Å in the perfect sheet.", "largest_moments_μB": ["W 0.53", "W 0.33", "W -0.31", "W 0.16"], "Bader_charges_e": ["W +0.95", "W +0.96"], "one_electron_levels_in_the_gap_eV": {"HSE06": ["0.15: up, filled, 74% on W, 26% on Se", "0.48: up, filled, 72% on W, 28% on Se", "0.93: up, filled, 78% on W, 22% on Se", "1.41: up, empty, 76% on W, 24% on Se", "0.18: down, filled, 74% on W, 26% on Se", "0.49: down, filled, 72% on W, 28% on Se", "1.44: down, empty, 77% on W, 23% on Se"], "r²SCAN+rVV10 with spin–orbit coupling": ["0.07 (×2): filled", "0.36 (×2): filled", "0.78: filled", "0.92: empty"]}, "charge_correction_eV": 0.64, "nearest_atoms": ["W -1.37 0.28 0.00", "W 1.38 0.27 0.00", "Se -1.84 -1.62 1.60", "Se -1.84 -1.62 -1.60", "Se 1.87 -1.64 1.58", "Se 1.87 -1.64 -1.58", "Se 0.00 1.75 1.64", "Se 0.00 1.75 -1.65", "W -1.69 2.86 0.00", "W -3.73 -0.82 0.00", "W 1.69 2.87 0.00", "W 3.76 -0.83 0.00", "Se 3.28 1.33 1.55", "Se 3.28 1.33 -1.55", "Se -3.30 1.36 1.55", "Se -3.30 1.36 -1.55", "W -1.75 -3.63 0.00", "W 1.77 -3.65 0.00"], "next_states_found": [{"higher_by_eV": {"HSE06": 1.45}, "net_spin_μB": 1, "structure": "One W lies in the sheet's middle plane, in a hollow, with 6 Se at 2.53, 2.55 (×2), 2.65, 2.70 and 2.76 Å and 4 W at 2.62, 2.66, 2.76 and 3.89 Å. One W lies 0.78 Å along the normal and 1.28 Å sideways from a site of W, with 4 Se at 2.34, 2.46, 2.56 and 2.87 Å and 4 W at 2.61, 2.76, 3.14 and 3.20 Å. From it, that site's other neighbours are 3 Se at 3.43, 3.55 and 4.21 Å. Of the host's atoms, these have drawn apart: Se–W from 2.55 to 3.78 Å."}]}], "lowest_neutral_shapes_of_the_search": [{"method": "r²SCAN+rVV10, roughly, in the small cell", "above_the_lowest_eV": 0.0, "net_spin_μB": 0, "structure": "One W lies in the sheet's middle plane, in a hollow, with 6 Se at 2.52 (×2), 2.61 (×2) and 2.73 (×2) Å and 3 W at 2.59 (×2) and 2.72 Å. One W lies in the sheet's middle plane, in a hollow, with 6 Se at 2.52 (×2), 2.61 (×2) and 2.73 (×2) Å and 3 W at 2.58 (×2) and 2.72 Å. A site of W is empty, and around it Se–Se is 3.23 (×2), 3.35, 3.59 (×2) and 3.79 (×4) Å, against 3.24 and 3.43 Å in the perfect sheet."}, {"method": "r²SCAN+rVV10, roughly, in the small cell", "above_the_lowest_eV": 1.04, "net_spin_μB": 2, "structure": "One W lies in the sheet's middle plane, in a hollow, with 3 W at 2.50 and 2.52 (×2) Å and 6 Se at 2.56 (×3), 2.57 and 2.61 (×2) Å. Of the host's atoms, these have drawn together: W–W from 3.43 to 2.85 Å, W–W from 3.43 to 3.01 Å (×2), W–W from 3.43 to 3.02 Å, W–W from 3.43 to 3.04 Å and W–W from 3.43 to 3.07 Å. Of the host's atoms, these have drawn apart: Se–W from 2.56 to 3.11 Å and Se–W from 2.56 to 3.20 Å."}, {"method": "r²SCAN+rVV10, roughly, in the small cell", "above_the_lowest_eV": 1.05, "net_spin_μB": 0, "structure": "One W lies 0.05 Å from the sheet's middle plane, in a hollow, with 6 Se at 2.53, 2.55 (×2), 2.65, 2.77 and 2.85 Å and 5 W at 2.59, 2.63, 2.75 and 3.87 (×2) Å. One W lies 0.82 Å along the normal and 1.30 Å sideways from a site of W, with 4 Se at 2.34, 2.47, 2.55 and 2.84 Å and 4 W at 2.62, 2.75, 3.13 and 3.23 Å. From it, that site's other neighbours are 3 Se at 3.48, 3.50 and 4.20 Å. Of the host's atoms, these have drawn apart: Se–W from 2.56 to 3.80 Å."}, {"method": "r²SCAN+rVV10, roughly, in the small cell", "above_the_lowest_eV": 1.32, "net_spin_μB": 0, "structure": "One W lies 1.12 Å along the normal from a site of W, with 7 W at 2.24, 3.69 (×3) and 3.70 (×3) Å and 3 Se at 2.43 Å. From it, that site's other neighbours are 3 Se at 3.72 Å. One W lies 1.12 Å along the normal from a site of W, with 7 W at 2.24, 3.69 (×3) and 3.70 (×3) Å and 3 Se at 2.43 Å."}], "run_times": ["r²SCAN+rVV10 single point in our DFT code (48 atoms): 34 s on 4 vCPUs (Intel Xeon).", "r²SCAN+rVV10 rough relaxations of the search, up to eight in turn, in our DFT code, 17 runs (49 atoms): 287 to 4,251 s each on 4 vCPUs (AMD EPYC, Intel Xeon).", "relaxations with a learned potential, and not DFT (49 atoms): 3 s on one shared H100.", "relaxations with the learned potential PET-MAD, and not DFT (49 atoms): 136 s on 16 vCPUs (AMD EPYC).", "r²SCAN+rVV10 single point in our DFT code, 5 runs (108 to 109 atoms): 62 to 249 s each on 16 vCPUs (AMD EPYC, Intel Xeon, Intel Xeon 6975P-C).", "r²SCAN+rVV10 relaxation in our DFT code, 13 runs (109 atoms): 62 to 544 s each on 16 vCPUs (AMD EPYC, AMD EPYC 9755, AMD EPYC 9R45, Intel Xeon).", "HSE06 single point in our DFT code (108 atoms): 291 s on 16 vCPUs (AMD EPYC 9755).", "HSE06 relaxation in our DFT code, 6 runs (109 atoms): 18 to 31 s each on one H100.", "HSE06 search for a lower electronic state in our DFT code, 3 runs (109 atoms): 44 to 81 s each on one H100.", "r²SCAN+rVV10 search for a lower electronic state in our DFT code, 3 runs (109 atoms): 365 to 927 s each on 16 vCPUs (AMD EPYC, Intel Xeon).", "screened hybrid single point in our DFT code (108 atoms): 25 s on one H100.", "screened hybrid single point with a search for a lower electronic state in our DFT code, 3 runs (109 atoms): 63 to 168 s each on one H100.", "rev-vdW-DF2 single point in our DFT code (108 atoms): 64 s on 16 vCPUs (Intel Xeon).", "rev-vdW-DF2 relaxation with a search for a lower electronic state in our DFT code, 3 runs (109 atoms): 57 to 599 s each on 16 vCPUs (AMD EPYC, Intel Xeon).", "r²SCAN+rVV10 spin–orbit single point in our DFT code (108 atoms): 15 s on one H100.", "r²SCAN+rVV10 spin–orbit single point with a search for a lower electronic state in our DFT code, 3 runs (109 atoms): 21 to 66 s each on one H100."]}